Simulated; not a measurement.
{"reaction": "[Au(C₂O₄)(OH)(H₂O)] + 2 e⁻ ⇌ [Au(C₂O₄)(OH)]²⁻ + H₂O", "what": "Reduction of Au(III) with 1 × oxalate, at a net charge of 0, to Au(I), with no proton", "ligand": {"name": "oxalate", "as_a_neutral_molecule": "C₂H₂O₄", "SMILES_without_its_movable_protons,_and_with_its_donors_numbered": "[O-:1]C(=[O:2])C([O-:3])=[O:4]"}, "about": "An equilibrium in water at 25 °C and infinite dilution, of the sort that decides what wet etches, cleans and polishes dissolve and keep in solution. A complex here has one central atom, and is given in its lowest form found, with whatever number of bound waters that has. Ions and ligands are crossed to fill series, so many of these species would really precipitate, polymerise or react further, or form too slowly to be seen, and none of that is considered.", "series": ["Reduction of M(III) with 1 × oxalate, at a net charge of 0, to M(I), with no proton", "Reduction of Au(III) with 1 × L, at a net charge of 0, to Au(I), with no proton", "Reduction of Au(III) with n × oxalate, at a net charge of +2 − 2n, to Au(I), with no proton", "Reduction of Au(III) with 1 × oxalate, at a net charge of q, to Au(I), with no proton"], "method": {"solvent": "There are two models of the water, both inside a continuum. The fuller one gives each solute 12 explicit outer waters, beyond any that are bound to its centre. The other has no outer waters. The continuum has no hydrogen bonds, and hydrates small or highly charged ions too weakly, so without outer waters a reaction that neutralises charge is often too favourable by many powers of ten.", "structures": "The learned potential OrbMol-v2, with a cheap continuum and corrections from DFT, searched the number of bound waters, the donors, the protons' places, the shape and the conformation. The lowest forms were then relaxed in B3LYP-D4 by PySCF, in C-PCM water with SMD's radii, with def2-SVP on H to F, def2-TZVP on heavier atoms (less the main groups' f functions), and diffuse functions on N, chalcogens and halogens. They were ranked by their free energy in ωB97M-V, the main method, less 8 kJ/mol for each bound water, which is our estimate of its gain from outer waters. The lowest was given outer waters, as were any close second and any likely form with one or two more bound waters, which may last only among outer ones. The lowest of those was then taken, by that method and the potential's vibrations, or by DFT's own where those were in doubt. It's used in every method. The model with no outer waters uses the form from which that cluster was begun, which needn't be its own lowest. Except under its clusters, a species is described below as it is with no outer waters.", "outer_waters": "The learned potential searched about 250 arrangements of the outer waters on that form, and B3LYP-D4 relaxed the whole of the likeliest cluster in which the solute keeps its protons and ligands. Its vibrations are from one-sided differences of DFT's forces, less the potential's estimate of their anharmonic error. A solute X has the chemical potential of X(H₂O)₁₂, less that of (H₂O)₁₂ at a twelfth of the liquid's concentration. One minimum so stands for the liquid's many arrangements. Bound waters may come off as it relaxes, which leaves more than 12 outer ones, and those further ones are subtracted at water's own chemical potential. The solute's conformation isn't searched again among the waters, so it may keep an inner hydrogen bond that they would really open. A free ligand, or an ion with only water's ligands, usually has the mean of two or three independent searches. Any CCSD(T) value with outer waters is ωB97M-V's, plus what CCSD(T) changes in the reaction without them, in which each proton is for this counted as H₃O⁺ less H₂O. There is none if a species has another form among the waters.", "free_energies": "All methods share the terms for nuclear motion: a rigid rotor with B3LYP-D4's unscaled harmonic vibrations, from differences of its forces, with Grimme's free-rotor entropy for modes under about 100 cm⁻¹. Small imaginary wavenumbers, which waters' nearly free turns often give, count as real. The terms include the spin's multiplicity and the symmetry number, which for a complex and its clusters is that of its donors on the nearest ideal polyhedron, halved if it's chiral and its ligand isn't. A linear complex has the whole molecule's, if that is larger. Other forms, conformers and orbital degeneracy aren't counted. Solutes are at 1 mol/L, and water is the pure liquid.", "energies": "Final energies are single points by PySCF, in the def2-TZVPD basis with density fitting, in SMD's continuum of water at 25 °C, with SMD18's radii for Br and I and at least 2 Å for each metal. Elements past Kr have def2's scalar-relativistic core potentials, and there is no other relativity, no spin–orbit coupling and no counterpoise correction. The second continuum is C-PCM, with 1.2 times the van der Waals radii (1.32 Å for H, and at least 2.4 Å for metals) and no surface tensions. The values in a vacuum are on the same structures. There most ions with two or more negative charges don't bind their last electrons, which only the basis holds in. CCSD(T) is a composite estimate of its basis limit in a vacuum, with ωB97M-V's solvation energy added: Hartree–Fock in quadruple zeta, MP2's correlation extrapolated from triple and quadruple zeta (both by PySCF), and Psi4's DLPNO-CCSD(T) less its local MP2 in triple zeta, with its normal cut-offs, but for a tight one on pairs and looser ones on triples. The bases are jun-cc-pV(n+d)Z for H, B to F and Al to Cl, cc-pwCVnZ for the d block, and aug-cc-pwCVnZ less its highest diffuse shell for the heavier p block, with core potentials from Cu on. The d block's outer cores and the heavier p block's d shells are correlated, and other cores are frozen. On 14 small reactions of ours, the local approximation was 0.014 eV (0.6% of their mean size) from canonical CCSD(T) on average, and at most 0.04 eV (3%), and bound every complex a little too weakly.", "water": "With outer waters, a water molecule's chemical potential is the step from (H₂O)₁₂ to (H₂O)₁₃, by the means of about 16 searches of each. Without them, it's that of one molecule in the continuum, at 55.34 mol/L.", "protons": "With outer waters, the proton's chemical potential is calculated, as the step from (H₂O)₁₂ to H⁺(H₂O)₁₂. Without them it isn't calculated: its hydration free energy is −1112.5 kJ/mol, which Tissandier and colleagues derived from measurements (as given by Kelly, Cramer and Truhlar, J. Phys. Chem. B 111, 408).", "electrons": "The electron is at the standard hydrogen electrode, with H₂ gas at 1 bar calculated in the same method.", "properties": "Charges, spins and Wiberg's bond orders are of ωB97M-V's orbitals in SMD, in intrinsic atomic orbitals that are built on the free atoms' Hartree–Fock orbitals. The frontier levels are that calculation's too, where the lowest empty one is often a diffuse state, and the dipole is about the centre of mass.", "tests": "Of 464 species that were searched again with twice the starts, 13 came out over 14 kJ/mol lower with outer waters, which is 2.5 powers of ten in a constant, and 13 as much higher. The largest fall was 25 kJ/mol. Of 925 searches of outer waters on ions that had several, 1 ended over 25 kJ/mol above their middle one, or the lower of two. Such a stray is left out, but wouldn't be noticed in a complex with a ligand, which nearly always has only one. In 189 reactions with no outer waters, ωB97M-V/def2-QZVPPD was 2.9 kJ/mol from the main method on average (4.2% of their free energies' mean size). In 189 reactions with no outer waters, ωB97M-V by Psi4 was 0.9 kJ/mol from the main method on average (1.3% of their free energies' mean size).", "runs": "The runs below include those on rival forms, whose warnings needn't apply to the forms that are used."}, "results": [{"model": "with 12 outer waters", "equation": "[Au(C₂O₄)(OH)(H₂O)] + 2 e⁻ ⇌ [Au(C₂O₄)(OH)]²⁻ + H₂O", "known_error": "Against 76 potentials that were measured, or follow from measured constants, ωB97M-V's values with 12 outer waters were 0.20 V off on average (34% of their mean size), with a mean error of +0.12. The other methods' average misses were: PBE0-D3(BJ) 0.19, r²SCAN-D4 0.31, CCSD(T) 0.08 (on 12). Between like-charged cases that differ only in the ion or the ligand, the 104 changes were off by 35% of their measured mean size, and 96% of the 83 of 0.2 V or more had the right sign. Within one oxidation state, the 46 changes were off by 14% of their measured mean size, and 100% of the 35 of 0.2 V or more had the right sign. The check of ωB97M-V, whose marks were 0.3 V, 50% and 85%, was passed. For the 2 with this case's charges, the mean error was −0.18. Too few have this ion or this ligand to give an error for those.", "scatter": "Independent searches of one solute's outer waters scatter by about 6 kJ/mol, which here is a standard deviation of about 0.04 in the value.", "standard potential against the hydrogen electrode, in V": {"ωB97M-V": 0.89, "PBE0-D3(BJ)": 0.91, "r²SCAN-D4": 0.65, "CCSD(T)": 0.83}, "agreement": "The 4 methods agree in sign, and span 0.26, or 29% of ωB97M-V's value. They share the structures and the model of the water, whose errors aren't in that spread."}, {"model": "with no outer waters", "equation": "[Au(C₂O₄)(OH)(H₂O)] + 2 e⁻ ⇌ [Au(C₂O₄)(OH)]²⁻ + H₂O", "known_error": "Against 76 potentials that were measured, or follow from measured constants, ωB97M-V's values with no outer waters were 0.47 V off on average (83% of their mean size), with a mean error of +0.43. The other methods' average misses were: PBE0-D3(BJ) 0.36, r²SCAN-D4 0.27, LC-ωPBE-D3(BJ) 0.44, CCSD(T) 0.29 (on 12). Between like-charged cases that differ only in the ion or the ligand, the 104 changes were off by 29% of their measured mean size, and 99% of the 83 of 0.2 V or more had the right sign. Within one oxidation state, the 46 changes were off by 18% of their measured mean size, and 100% of the 35 of 0.2 V or more had the right sign. The check of ωB97M-V, whose marks were 0.3 V, 50% and 85%, was missed. For the 2 with this case's charges, the mean error was −0.12. Too few have this ion or this ligand to give an error for those.", "standard potential against the hydrogen electrode, in V": {"ωB97M-V": 1.12, "PBE0-D3(BJ)": 0.93, "r²SCAN-D4": 0.73, "LC-ωPBE-D3(BJ)": 0.9, "CCSD(T)": 0.96}, "agreement": "The 5 methods agree in sign, and span 0.39, or 35% of ωB97M-V's value. They share the structures and the model of the water, whose errors aren't in that spread.", "in_another_continuum": {"ωB97M-V in C-PCM": 1.1}}], "free_energy's_parts_kJ_per_mol, with H₂ as the reductant": {"ωB97M-V energy in a vacuum": 2779.4, "ωB97M-V SMD solvation": -688.5, "the protons' cited hydration": -2225.1, "B3LYP-D4 nuclear motion, with spin and symmetry": -82.0, "total with no outer waters": -216.1, "ωB97M-V change to the model with outer waters": 43.5, "total with 12 outer waters": -172.6}, "species": [{"species": "[Au(C₂O₄)(OH)(H₂O)]", "spin": "singlet", "spins_tried": ["singlet"], "coordination_number": 4, "shape": "square planar", "opposite_each_other": ["H₂O and carboxyl O of C₂O₄", "OH and carboxyl O of C₂O₄"], "bonds_to_the_centre": [{"donor": "carboxyl O of C₂O₄", "B3LYP-D4_lengths_Å": [1.981, 2.027], "ωB97M-V_bond_orders": [0.46, 0.35]}, {"donor": "OH", "B3LYP-D4_lengths_Å": [1.966], "ωB97M-V_bond_orders": [0.54]}, {"donor": "H₂O", "B3LYP-D4_lengths_Å": [2.059], "ωB97M-V_bond_orders": [0.31]}], "ωB97M-V_charges_e": {"Au": 1.51, "C₂O₄": -1.25, "OH": -0.5, "H₂O": 0.25}, "most_positive_proton": {"on": "O", "ωB97M-V_charge_e": 0.467, "B3LYP-D4_bond_length_Å": 0.978}, "ωB97M-V_levels_eV": {"highest filled": -10.618, "lowest empty": -1.427}, "ωB97M-V_dipole_D": 14.48, "ωB97M-V_SMD_solvation_energy_kJ_per_mol": -144.2, "CCSD_T1_diagnostic": 0.0202, "B3LYP-D4_zero_point_energy_kJ_per_mol": 173.2, "symmetry_number": 1, "searched": {"relaxations by the learned potential": 220, "constitutions ranked by DFT": 12, "forms that DFT began to relax": 8}, "other_forms": [{"form": "[Au(C₂HO₄)(OH)₂(H₂O)]", "spin": "singlet", "shape": "square planar", "donors": {"carboxyl O of C₂HO₄": 1, "OH": 2, "H₂O": 1}, "the_ligands'_movable_protons_are_on": {"carboxyl O": 1}, "free_energy_above_it_with_no_outer_waters_kJ_per_mol": {"ωB97M-V": 20.2, "PBE0-D3(BJ)": 20.6, "r²SCAN-D4": 22.0, "LC-ωPBE-D3(BJ)": 24.3}}], "B3LYP-D4_harmonic_wavenumbers_cm⁻¹": "87 89 144 150 172 193 194 226 288 348 390 462 468 584 589 603 687 803 831 872 900 1047 1228 1356 1583 1744 1776 3664 3732 3752", "B3LYP-D4_atoms_Å": "Au 0.000 0.000 0.000; O 0.743 -0.666 1.765; C 2.038 -0.821 1.740; O 2.699 -1.207 2.685; C 2.715 -0.473 0.383; O 3.910 -0.569 0.217; O 1.897 -0.069 -0.569; O -0.690 0.651 -1.722; O -1.944 0.113 0.669; H 0.067 0.707 -2.331; H -2.588 0.060 -0.065; H -2.170 -0.609 1.288", "forms_compared_with_outer_waters": {"about": "Each is from its own search, and as DFT left it. Their free energies are by ωB97M-V and the learned potential's vibrations, and are unsure by about 10 kJ/mol. ", "forms": [{"form": "[Au(C₂O₄)(OH)(H₂O)]", "spin": "singlet", "shape": "square planar", "donors": {"carboxyl O of C₂O₄": 2, "OH": 1, "H₂O": 1}, "free_energy_kJ_per_mol": 0}, {"form": "[Au(C₂HO₄)(OH)₂(H₂O)]", "spin": "singlet", "shape": "square planar", "donors": {"carboxyl O of C₂HO₄": 1, "OH": 2, "H₂O": 1}, "the_ligands'_movable_protons_are_on": {"carboxyl O": 1}, "free_energy_kJ_per_mol": 35}]}, "its_clusters_with_outer_waters": [{"hydrogen_bonds_given_to_the_outer_waters": 3, "hydrogen_bonds_taken_from_them": 3, "ωB97M-V_charge_on_them_e": 0.2, "B3LYP-D4_bonds_to_the_centre_Å": {"carboxyl O of C₂O₄": [2.002, 2.029], "OH": [1.968], "H₂O": [2.015]}, "ωB97M-V_chemical_potential_less_that_with_no_outer_waters_kJ_per_mol": -29.4}], "the_first_cluster's_B3LYP-D4_atoms_Å": "Au 0.000 0.000 0.000; O 0.616 -0.446 1.882; C 1.811 -0.013 2.135; O 2.387 -0.173 3.201; C 2.501 0.755 0.974; O 3.659 1.121 1.056; O 1.751 0.968 -0.075; O -0.561 0.507 -1.817; O -1.739 -1.008 0.144; H 0.214 0.944 -2.258; H -1.757 -1.779 -0.531; H -1.830 -1.474 1.081; O 2.348 -3.154 0.710; H 1.690 -3.233 1.440; H 3.098 -2.618 1.048; O 3.345 -0.425 -2.486; H 2.754 -1.179 -2.227; H 3.714 -0.102 -1.650; O 1.574 1.547 -3.181; H 1.412 1.488 -4.135; H 2.247 0.845 -2.988; O -1.839 -2.978 -1.520; H -1.531 -2.561 -2.369; H -1.166 -3.640 -1.297; O 0.897 -1.858 4.814; H 1.505 -1.231 4.357; H 1.330 -2.095 5.648; O 0.404 -3.534 2.655; H 0.346 -4.490 2.888; H 0.635 -3.063 3.488; O 4.679 -1.754 1.459; H 5.374 -2.007 0.833; H 4.623 -0.786 1.386; O 1.719 -2.517 -1.832; H 0.784 -2.274 -1.906; H 1.867 -2.728 -0.872; O -1.055 -1.463 -3.591; H -0.217 -1.686 -4.025; H -0.833 -0.731 -2.955; O -1.987 -2.246 2.320; H -1.951 -1.652 3.111; H -1.162 -2.790 2.399; O -1.598 -0.694 4.547; H -0.725 -1.092 4.776; H -2.174 -0.892 5.301; O 0.246 -6.229 3.271; H 0.619 -6.777 2.563; H -0.673 -6.532 3.352"}, {"species": "[Au(C₂O₄)(OH)]²⁻", "spin": "singlet", "coordination_number": 2, "shape": "linear", "opposite_each_other": ["OH and carboxyl O of C₂O₄"], "bonds_to_the_centre": [{"donor": "carboxyl O of C₂O₄", "B3LYP-D4_lengths_Å": [2.057], "ωB97M-V_bond_orders": [0.32]}, {"donor": "OH", "B3LYP-D4_lengths_Å": [2.012], "ωB97M-V_bond_orders": [0.44]}], "ωB97M-V_charges_e": {"Au": 0.46, "C₂O₄": -1.76, "OH": -0.7}, "most_positive_proton": {"on": "O", "ωB97M-V_charge_e": 0.379, "B3LYP-D4_bond_length_Å": 0.969}, "ωB97M-V_levels_eV": {"highest filled": -9.149, "lowest empty": 1.071}, "ωB97M-V_dipole_D": 17.46, "ωB97M-V_SMD_solvation_energy_kJ_per_mol": -801.8, "CCSD_T1_diagnostic": 0.0181, "B3LYP-D4_zero_point_energy_kJ_per_mol": 97.8, "symmetry_number": 1, "searched": {"relaxations by the learned potential": 220, "constitutions ranked by DFT": 6, "forms that DFT began to relax": 9}, "B3LYP-D4_harmonic_wavenumbers_cm⁻¹": "54i 16 55 85 163 172 176 292 359 513 533 753 817 835 840 914 1314 1471 1588 1625 3784", "B3LYP-D4_atoms_Å": "Au 0.000 0.000 0.000; O 2.868 -4.116 -0.128; C 2.927 -3.108 -0.875; O 3.443 -3.034 -2.019; C 2.316 -1.806 -0.318; O 1.068 -1.651 -0.606; O 3.018 -1.024 0.338; O -1.074 1.602 0.571; H -1.982 1.457 0.266", "its_clusters_with_outer_waters": [{"hydrogen_bonds_given_to_the_outer_waters": 1, "hydrogen_bonds_taken_from_them": 7, "ωB97M-V_charge_on_them_e": -0.48, "B3LYP-D4_bonds_to_the_centre_Å": {"carboxyl O of C₂O₄": [2.056], "OH": [2.016]}, "ωB97M-V_chemical_potential_less_that_with_no_outer_waters_kJ_per_mol": -9.1}], "the_first_cluster's_B3LYP-D4_atoms_Å": "Au 0.000 0.000 0.000; O 3.536 -3.501 0.893; C 3.376 -2.670 -0.038; O 3.847 -2.736 -1.203; C 2.528 -1.421 0.255; O 1.263 -1.615 0.147; O 3.094 -0.351 0.522; O -1.169 1.614 -0.309; H -2.069 1.311 -0.557; O 0.431 2.260 -2.474; H 0.419 1.422 -2.992; H -0.208 2.100 -1.734; O 3.223 -0.679 -3.018; H 3.432 -1.403 -2.384; H 3.246 0.145 -2.483; O 2.139 -3.084 3.241; H 2.642 -3.237 2.405; H 1.417 -2.494 2.976; O -1.777 3.000 1.849; H -1.558 3.927 1.675; H -1.481 2.498 1.027; O 2.941 1.666 -1.447; H 2.025 1.907 -1.738; H 2.833 1.094 -0.659; O 5.101 -5.739 0.769; H 4.552 -4.917 0.839; H 5.887 -5.562 1.307; O 5.378 -4.915 -1.897; H 4.828 -4.117 -1.702; H 5.410 -5.363 -1.023; O -4.425 2.394 1.531; H -4.930 3.203 1.362; H -3.495 2.699 1.697; O 7.901 -4.138 -2.632; H 6.986 -4.419 -2.379; H 7.956 -4.311 -3.583; O -3.891 0.915 -0.740; H -4.265 1.365 -1.513; H -4.174 1.461 0.034; O 0.614 -0.226 -3.772; H 1.542 -0.479 -3.533; H 0.600 -0.209 -4.740; O 4.452 3.889 -0.861; H 3.886 3.101 -1.048; H 3.979 4.370 -0.166"}], "run_times": ["a search by a learned potential (OrbMol-v2, with a cheap continuum), with single points and forces by B3LYP-D4 in C-PCM water in PySCF, 2 runs (12 to 15 atoms): 145 to 212 s each on 16 vCPUs (AMD EPYC).", "relaxation of the likeliest forms by B3LYP-D4 in C-PCM water, in PySCF, 2 runs (12 to 15 atoms): 371 to 811 s each on 8 vCPUs (AMD EPYC).", "a search by a learned potential (OrbMol-v2, with a cheap continuum), with single points by B3LYP-D4 in C-PCM water in PySCF (3 atoms): 18 s on 8 vCPUs (AMD EPYC).", "relaxation of the likeliest forms by B3LYP-D4 in C-PCM water, in PySCF (3 atoms): 17 s on 4 vCPUs (AMD EPYC).", "vibrations by B3LYP-D4 in C-PCM water, in PySCF, 3 runs (2 to 9 atoms): 5 to 196 s each on 4 vCPUs (AMD EPYC, Intel Xeon).", "def2-TZVPD single points in PySCF, in four functionals in SMD water, and in ωB97M-V also in C-PCM and a vacuum, 9 runs (2 to 15 atoms): 5 to 558 s each on 4 vCPUs (AMD EPYC, Intel Xeon).", "vibrations by B3LYP-D4 in C-PCM water, in PySCF, 2 runs (12 to 15 atoms): 154 to 235 s each on 16 vCPUs (AMD EPYC).", "a search of outer waters by a learned potential (OrbMol-v2, with a cheap continuum), 3 runs (45 to 51 atoms): 441 to 1,124 s each on 32 vCPUs (AMD EPYC, Intel Xeon).", "relaxation with outer waters by B3LYP-D4 in C-PCM water, in PySCF, 3 runs (45 to 51 atoms): 1,133 to 1,544 s each on 16 vCPUs (AMD EPYC, Intel Xeon).", "def2-TZVPD single points in PySCF, in three functionals in SMD water, 2 runs (45 to 48 atoms): 1,370 to 1,663 s each on 16 vCPUs (AMD EPYC, Intel Xeon).", "def2-TZVPD single points in PySCF, in three functionals in SMD water (51 atoms): 930 s on 32 vCPUs (AMD EPYC).", "vibrations with outer waters by B3LYP-D4 in C-PCM water, in PySCF, 4 runs (45 to 48 atoms): 1,026 to 2,097 s each on 32 vCPUs (AMD EPYC).", "a search for forms with more bound waters by a learned potential (OrbMol-v2, with a cheap continuum), with single points by B3LYP-D4 in C-PCM water in PySCF (12 atoms): 32 s on 8 vCPUs (AMD EPYC).", "relaxation by B3LYP-D4 in C-PCM water, in PySCF (2 atoms): 17 s on 4 vCPUs (AMD EPYC)."]}